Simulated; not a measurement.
{"formula": "NaMgTiCl6", "space_group": "C2/c", "property": "effective masses", "method": {"name": "r²SCAN+U without spin–orbit coupling or phonons, as the bare bands' conductivity masses, averaged over each edge's carriers at 300 K", "program": "The DFT code and BoltzTraP2 26.3.1"}, "notes": ["A carrier's mass is the harmonic mean over directions.", "The distance to the next band is the least at one k-point, among the states within 0.1 eV of the edge.", "A density-of-states mass is that of one band with both spins which would hold as many carriers.", "The moments are held in their order, which a real crystal may have lost at 300 K. Another order, even of nearly the same energy, can halve or double a heavy mass.", "Values are capped at 50 mₑ. A heavier mass is only rough, and the interpolation's noise can make it far too light.", "These masses can depend strongly on the U, and with the same U two codes differed by a quarter in one of our tests. Real carriers in such a crystal may hop as small polarons, which are left out.", "Coordinates of k are in the reciprocal axes of the conventional cell.", "The remaining notes are on the crystal's structure and ground state.", "The crystal's structure is within 0.1 Å of space group P-31c.", "In our tests on five chlorides and bromides, the gap in r²SCAN with a U was up to 1.5 eV too narrow.", "r²SCAN+U can choose the wrong magnetic order, or give one to a crystal that really has none.", "A U can give moments to a compound with one d electron that really has none, as it does the metal SrVO₃, and VO₂, whose ions really pair.", "With a U, an order of the d orbitals can distort a crystal far more than it really does."], "caution": "Some of these results are doubtful; see the notes after them.", "values": {"electron_mass_mₑ": 9.3, "electron_masses_by_direction_mₑ": {"along a": 5.5, "along b": 7.4, "along c": "over 50"}, "electron_density_of_states_mass_mₑ": 6.2, "effective_density_of_conduction_states_at_300_K_per_cm3": 3.9e+20, "conduction_bottom_at": "zone-boundary point k = (0, 1, 0)", "distance_to_the_next_conduction_band_of_its_spin_eV": 0.0, "distance_to_the_conduction_bottom_of_the_other_spin_eV": 0.65, "hole_mass_mₑ": 8.1, "hole_masses_by_direction_mₑ": {"at 2° from a": 3.7, "along b": 17, "at 2° from the normal to the ab plane": 25}, "hole_density_of_states_mass_mₑ": 4.3, "effective_density_of_valence_states_at_300_K_per_cm3": 2.3e+20, "valence_top_at": "zone-boundary point k = (0, 1, 0)", "distance_to_the_next_valence_band_of_its_spin_eV": 0.0, "distance_to_the_valence_top_of_the_other_spin_eV": 1.69}, "structure": {"cell": {"a": 6.39, "b": 10.941, "c": 12.253, "beta": 90.3}, "sites": [["Na", "4a", 0, 0, 0], ["Mg", "4e", 0, 0.3319, 0.25], ["Ti", "4e", 0, 0.6675, 0.25], ["Cl", "8f", 0.1407, 0.4971, 0.8642], ["Cl", "8f", 0.1755, 0.1832, 0.8643], ["Cl", "8f", 0.1838, 0.1764, 0.3634]], "relaxed_in": "r²SCAN+U (U = 1.4 eV on Ti)", "starting_structure": "a calculated one from the Alexandria database"}, "ground_state": {"method": "r²SCAN+U", "program": "dft", "energy_above_hull_meV_per_atom": 0, "magnetic_order": "ferromagnetic", "kind_of_order_is_decided_in_this_method": false}, "notes_on_the_results": {"notes": ["Electrons, whose edge lies at the zone-boundary point k = (0, 1, 0): 5.55 mₑ along a, 7.41 along b and 140 along c, with a harmonic mean of 9.30. Their density-of-states mass, that of one band with both spins which would hold as many carriers as all their valleys do, is 6.20 mₑ. At the edge's own wavevector, the next band of its spin lies 0.01 eV higher. Among the states within 0.1 eV of the edge, that vertical distance falls to zero. The other spin's edge lies about 0.65 eV higher.", "The remaining notes are on the crystal's structure and ground state.", "The crystal's relaxation began in space group P-31c with 18 atoms in the primitive cell, and didn't keep that symmetry.", "The magnetic order is undecided, since the lowest states are too close to rank with confidence."], "on_the_method": {"known_error": "We have no test on magnets or on bands as narrow as its electrons' and holes', whose masses depend strongly on the functional and the U, and whose real carriers often hop as small polarons."}}, "run_times": {"this_property": ["r²SCAN+U single point with band energies, 4 runs (18 atoms, 108 k-points, spin-polarised): from 35 s (bands at 39 k-points) to 78 s (bands at 320 k-points) on 16 vCPUs (Intel Xeon), summing to 4.1 min.", "BoltzTraP2, band interpolation and Boltzmann transport (18 atoms, 6 bands, 189 irreducible k-points): 5 s on 4 vCPUs (AMD EPYC).", "Together these used 66 vCPU-minutes."]}}